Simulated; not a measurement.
{"formula": "Tl3Pb2NpSe6", "space_group": "C2/m", "property": "electric field gradients and quadrupole couplings", "method": {"name": "r²SCAN+rVV10", "program": "dft", "known_error": "In our tests on 74 crystals, none a known magnet or with a U, 83 quadrupole couplings lay typically 10% from the measured ones, but small ones can be far off, and in four salts with nearly degenerate d orbitals Fe's Mössbauer splittings were mostly 1.6 to 3 times too large."}, "notes": ["The gradients are for atoms at rest. Vzz is the tensor's principal value of largest size. A site's number counts its element's sites in the structure's order.", "Spin–orbit coupling is left out, which can move the gradients at and beside Tl, Pb and Np. In our tests it moved some heavy elements' by next to nothing, and Bi's in Bi₂Se₃ by over half.", "We haven't compared a gradient at Tl1, Tl2 and Pb with measurement, so the known error doesn't cover it.", "The remaining notes are on the crystal's structure and ground state.", "A partly filled 5f shell has several states in r²SCAN, and a calculation can end in one that is up to 0.1 eV per atom above the lowest, with another gap and another ranking of the magnetic orders.", "The ground state's moments on neptunium are the spins alone, without the orbital moments that spin–orbit coupling brings. The real moments on neptunium, and their order, may be quite different, or they may vanish.", "r²SCAN puts the filled 5f levels of neptunium too high and the empty ones too low, so the real gap may be much wider than r²SCAN's.", "r²SCAN+rVV10 can choose the wrong magnetic order, or give one to a crystal that really has none."], "caution": "The crystal's structure or ground state is in some doubt; see the notes after the results.", "structure": {"cell": {"a": 7.51, "b": 12.854, "c": 7.798, "beta": 108.42}, "sites": [["Tl", "2a", 0, 0, 0], ["Tl", "4g", 0, 0.3269, 0], ["Pb", "4h", 0, 0.1638, 0.5], ["Np", "2d", 0, 0.5, 0.5], ["Se", "4i", 0.2714, 0, 0.7259], ["Se", "8j", 0.2221, 0.3472, 0.7118]], "relaxed_in": "r²SCAN+rVV10", "starting_structure": "a calculated one from the Alexandria database"}, "values": {"sites": {"Tl1": {"Vzz_1e21_V_per_m2": 10.5, "asymmetry": 0.75}, "Tl2": {"Vzz_1e21_V_per_m2": -5.23, "asymmetry": 0.28}, "Pb": {"Vzz_1e21_V_per_m2": 1.61, "asymmetry": 0.33, "Vzz_axis": "at 74° to its shortest bond (to Se)"}, "Np": {"Vzz_1e21_V_per_m2": null}, "Se1": {"Vzz_1e21_V_per_m2": -5.92, "asymmetry": 0.18}, "Se2": {"Vzz_1e21_V_per_m2": -5.13, "asymmetry": 0.15}}}, "ground_state": {"method": "r²SCAN+rVV10", "program": "dft", "energy_above_hull_meV_per_atom": 21, "magnetic_order": "antiferromagnetic"}, "notes_on_the_results": {"notes": ["In 10²¹ V/m², Vzz comes out as +4.79 (asymmetry 0.22) at Np. That isn't given as a value, since the f shell may be partly filled, and this calculation can't be relied on for which of its orbitals are filled.", "By Löwdin's projections, Pb's p orbital along the axis of Vzz holds 0.52 electrons, and the two across it 0.53 each on average. These counts move charge from anions to cations, so they compare only between sites with like neighbours, and to about 0.03 electron. In our tests an imbalance of under 0.2 electron followed the gradient poorly.", "The gradients are those of the magnetic state, whose order, uneven filling of the orbitals or slight distortion can give a site a gradient or an asymmetry that the structure's symmetry forbids. Where it makes a site's atoms differ, the largest is given. Vzz runs from −5.13 to −4.70 at Se2.", "The remaining notes are on the crystal's structure and ground state.", "In its magnetic order, a distortion shifts atoms by up to 0.02 Å, which is averaged out in the structure that is given.", "The ground state's band edges weren't searched for again with spin–orbit coupling, so its gap with that may be too wide."]}, "run_times": {"this_property": ["r²SCAN+rVV10 single point with electric field gradients (24 atoms, 75 k-points, spin-polarised): 2.9 min on 16 vCPUs (AMD EPYC).", "r²SCAN+rVV10 single point (24 atoms, 75 k-points, spin-polarised): 8.5 min on 16 vCPUs (Intel Xeon).", "Together these used 3.0 vCPU-hours."]}}